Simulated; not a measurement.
{"formula": "MgInCrO4", "space_group": "P4_122", "property": "altermagnetism and spin splitting", "method": {"name": "r²SCAN+U (U = 1 eV on Cr)", "program": "dft", "known_error": "Its classing of a given order agreed with a second analysis for all 137 antiferromagnets in our tests, so it is as sure as the calculated order and structure."}, "notes": ["These values belong to the calculated collinear order, which may well not be the real one, and another order would have others.", "The remaining notes are on the crystal's structure and ground state.", "In our tests on oxides, the gap in r²SCAN with a U missed measured ones by 0.5 eV on average, and was about as often too wide as too narrow.", "r²SCAN+U can choose the wrong magnetic order, or give one to a crystal that really has none."], "structure": {"cell": {"a": 6.13, "c": 8.595}, "sites": [["Mg", "4c", 0.2509, 0.2509, 0.375], ["In", "4a", 0, 0.2631, 0], ["Cr", "4b", 0.5, 0.2641, 0], ["O", "8d", 0.0283, 0.2661, 0.7481], ["O", "8d", 0.267, 0.4918, 0.9836]], "relaxed_in": "r²SCAN+U (U = 1 eV on Cr)", "starting_structure": "a calculated one from the Open Quantum Materials Database"}, "values": {"is_altermagnet": false, "largest_spin_moment_within_a_sphere_μB": 2.46, "best_other_order_less_best_altermagnet_meV_per_magnetic_atom": -1.4}, "ground_state": {"method": "r²SCAN+U", "program": "dft", "energy_above_hull_meV_per_atom": 42, "magnetic_order": "antiferromagnetic"}, "notes_on_the_results": {"notes": ["In the calculated order, spins are opposed in all of the Cr–Cr pairs at 2.97 Å. The real crystal's pattern can be another.", "It isn't an altermagnet, since a translation takes one spin's atoms to the other's, which makes the two spins' bands the same at every k-point. Of the orders that were searched, the best altermagnet lies 1.4 meV per Cr higher. That compares the best order of each sort on the structure and k-points of the search's rougher runs, and so leaves out what each gains by relaxing."]}}